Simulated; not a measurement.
{"formula": "CaSn2F6", "space_group": "C2/c", "property": "Mössbauer parameters", "of": {"nucleus": "119Sn"}, "method": {"name": "r²SCAN", "program": "dft", "known_error": "In our tests its isomer shifts missed 27 measured ones by 0.12 mm/s on average, and its splittings were typically a quarter off, and too large for tin(II)."}, "notes": ["The parameters are for atoms at rest. Velocities are for the γ ray of 23.87 keV. The splitting has the sign of eQVzz, for the excited level's tabulated quadrupole moment Q of −132 mb (Stone, IAEA, INDC(NDS)-0833, 2021).", "The isomer shift is against CaSnO₃ or SnO₂, from the density at the nucleus by a straight line that is fitted to the measured shifts of 27 sites. How well it ranks similar crystals hasn't been tested.", "Spin–orbit coupling is left out, which can move the gradients at and beside Sn. In our tests it moved some heavy elements' by next to nothing, and Bi's in Bi₂Se₃ by over half.", "The remaining notes are on the crystal's structure and ground state.", "The gap of a halide in r²SCAN is typically 25 to 35% too narrow, by our tests."], "caution": "The crystal's structure or ground state is in some doubt; see the notes after the results.", "structure": {"cell": {"a": 9.589, "b": 11.355, "c": 5.37, "beta": 103.34}, "sites": [["Ca", "4e", 0, 0.1215, 0.25], ["Sn", "8f", 0.1749, 0.3873, 0.1035], ["F", "8f", 0.1268, 0.3023, 0.4141], ["F", "8f", 0.14, 0.0409, 0.6177], ["F", "8f", 0.1357, 0.1971, -0.0191]], "relaxed_in": "r²SCAN", "starting_structure": "a calculated one from the Alexandria database"}, "values": {"sites": {"Sn": {"isomer_shift_mm_per_s": 3.3, "quadrupole_splitting_mm_per_s": 1.59, "Vzz_1e21_V_per_m2": -19.0, "asymmetry": 0.27, "Vzz_axis": "at 38° to its shortest bond (to F)"}}}, "ground_state": {"method": "r²SCAN", "program": "dft", "energy_above_hull_meV_per_atom": 47, "magnetic_order": "none"}, "notes_on_the_results": {"notes": ["By Löwdin's projections, Sn's valence shell holds 1.70 s and 1.19 p electrons, of which the p orbital along the axis of Vzz holds 0.53 electrons, and the two across it 0.33 each on average. These counts move charge from anions to cations, so they compare only between sites with like neighbours, and to about 0.03 electron. In our tests such counts followed large changes of a gradient, but not always those of about 10%. In a few test crystals an s electron was worth about +3.6 mm/s of shift, and a p electron −0.4.", "The remaining notes are on the crystal's structure and ground state.", "The crystal's relaxation moved far from the starting structure.", "The crystal lies 47 meV per atom above another structure of this formula, a measured one (COD 1526708) in space group P-1."]}, "run_times": {"this_property": ["r²SCAN single point with electric field gradients (18 atoms, 144 k-points): 9 s on 16 vCPUs (AMD EPYC).", "r²SCAN single point (18 atoms, 144 k-points): 15 s on 16 vCPUs (AMD EPYC).", "Together these used 6.4 vCPU-minutes."]}}